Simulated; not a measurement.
{"conductor": "Rh (fcc)", "boundary": "Σ3 (111)[1-10] symmetric tilt boundary (the coherent twin)", "disorientation_deg": 60.0, "guest": "Ru", "series": ["The resistance that guests add to the Σ3 (111)[1-10] symmetric tilt boundary of Rh (fcc)", "The resistance that Ru adds to conductors' grain boundaries"], "method": "Landauer transmission at zero bias between two semi-infinite perfect crystals, from plane-wave PAW DFT in our DFT code, in r²SCAN, PBEsol and LAK (the meta-GGA of Lebeda, Aschebrock and Kümmel), all on one structure. The junction's potential comes from a slab of 69 atoms, with about 15 Å or more of each crystal, k-points that span 38 Å or more, a Gaussian smearing of 0.1 eV and no search for lower electronic states. Each crystal's potential comes from a bulk run of its own. The plane waves fade out smoothly around 450 eV in r²SCAN, 360 eV in PBEsol and 570 eV in LAK. The conductance per area, G, is averaged over the electrons' energies at 300 K, with the atoms at rest, and is summed over 1,784 inequivalent k-points in r²SCAN, which the program refined. With G₁ and G₂ the perfect crystals' ballistic conductances, the specific resistance is 1/G − (1/G₁ + 1/G₂)/2, a formula that takes the arriving electrons' directions to be randomised. 1 fΩ m² is 10⁻¹⁵ Ω m². Those sizes and methods are of the cell with 5.33 guests per nm². The clean boundary has the same cutoffs, in its own repeat.", "structure_found_by": "The clean boundary is flat, ordered and at 0 K. 3,485 trials on interatomic potentials, ranked by the learned potential PET-MAD, proposed its forms. r²SCAN relaxed the best in a periodic bicrystal, whose boundaries are about 13 Å apart, and this is the lowest that ended soundly, or the simplest that ties with it. It was then set between two perfect crystals at r²SCAN's lattice, which were held at the offset of that bicrystal's grains, and r²SCAN relaxed the 20 Å between them again, in a slab with about 7 Å or more of each. At 1.33 guests per nm², a learned potential proposed the guest's sites, r²SCAN relaxed 2 of them, and the lowest sound one was taken. Each denser cell starts from that site in a smaller repeat, with no new search, so it needn't be the lowest form at its coverage, and whether it would form wasn't calculated. Every cell was relaxed as a bicrystal with guests at one of its two boundaries, whose grains could part and slide, and then between perfect crystals as the clean one was. The guests are an ordered array, and not a random one. The dilute guest had no moment over 0.1 μB, so no cell has spin.", "tests": "On 15 ordered grain boundaries in 11 conductors, 25 Å of each crystal in the slab changed the resistance by at most 0.5%. Relaxing a region about 10 Å thicker around each of those boundaries changed its resistance by at most 2%. As a second code, SIESTA with TBtrans repeated 200 of our smaller ordered boundaries in PBEsol, on the same structures and by the same formula. Of those, 95 had a guest, and 183 were drawn at random. It gave no result on 2 more. Our DFT code's whole resistance differed from SIESTA's by a median 1.3%, and by at most 20%. In seven null tests, in which the guest was the host's own atom in a shaken supercell, the resistance came within 1.5% of the clean boundary's, and our margin for a real change is twice that. Without the refined run, what the guests add in the main method moved by a median 0.2% of the clean boundary's resistance, and by at most 3%, in 51 cells of 19 cases. A null test at copper's coherent twin was then 3.6% off, so without that run the margin is 7% at a boundary that reflects under a tenth.", "lab_check": "We found no usable measurement of what a known amount of an impurity adds to a boundary's resistance. On elemental metals' clean boundaries this method missed its lab check, as in earlier studies, since real polycrystals resisted up to several times as much.", "the_dilute_site": {"about": "In r²SCAN, PBEsol and RPBE, on r²SCAN's structures, scaled to each method's lattice, at a fixed length and at 0 K. A negative energy favours the boundary over the guest's lowest site in the bulk. In 20 tests, twice the area moved such an energy by about 0.04 eV on average (3 to 6% of the mean size), and by 0.2 eV at most. The lab check above isn't of these energies.", "sort": "in place of Rh", "distance_from_the_boundary's_plane_A": 0.0, "segregation_energy_eV": {"r²SCAN": -0.03, "PBEsol": -0.02, "RPBE": -0.02}}, "by_coverage": [{"guests_per_nm2": 1.33, "guests'_spacing_along_their_rows_and_between_those_A": [9.3, 8.1], "doubts": ["Some of these results are doubtful; see the notes after them."], "results": {"r²SCAN": {"specific_resistance_fOhm_m2": 0.0864, "conductance_per_fOhm_m2": 1.858, "perfect_crystal's_ballistic_conductance_per_fOhm_m2": 2.21, "percent_of_channels_reflected": 16.1, "program's_estimate_of_the_k_sum's_error_in_the_conductance_percent": 0.4}, "PBEsol": {"specific_resistance_fOhm_m2": 0.0893, "conductance_per_fOhm_m2": 1.838, "perfect_crystal's_ballistic_conductance_per_fOhm_m2": 2.2, "percent_of_channels_reflected": 16.4, "program's_estimate_of_the_k_sum's_error_in_the_conductance_percent": 0.6}, "LAK": {"specific_resistance_fOhm_m2": 0.0801, "conductance_per_fOhm_m2": 1.897, "perfect_crystal's_ballistic_conductance_per_fOhm_m2": 2.24, "percent_of_channels_reflected": 15.2, "program's_estimate_of_the_k_sum's_error_in_the_conductance_percent": 0.6}}, "clean_boundary's_specific_resistance_fOhm_m2": {"r²SCAN": 0.0737, "PBEsol": 0.0779, "LAK": 0.0672}, "added_resistance_fOhm_m2": {"r²SCAN": 0.0127, "PBEsol": 0.0114, "LAK": 0.0129}, "added_as_percent_of_the_clean": {"r²SCAN": 17, "PBEsol": 15, "LAK": 19}, "agreement": "All 3 methods with a value have it raise the resistance, by 15% to 19%.", "in_r²SCAN": {"guest's_neighbours_within_1.25_times_its_shortest_bonds_A": {"Rh": [2.67, 2.67, 2.67, 2.67, 2.67, 2.67, 2.68, 2.68, 2.68, 2.68, 2.68, 2.68]}, "widening_over_the_clean_boundary_A": 0.0, "grains'_slide_from_the_start_A": 0.0, "largest_change_in_a_distance_under_3.5_A_from_the_start_A": 0.0, "guest's_Bader_charge_e": 0.23}, "notes_on_the_results": {"doubts": ["In r²SCAN and PBEsol and LAK this cell or the clean one lacks the second, refined self-consistent run, so their difference is less sure."]}}, {"guests_per_nm2": 3.2, "guests'_spacing_along_their_rows_and_between_those_A": [4.7, 6.7], "doubts": ["Some of these results are doubtful; see the notes after them."], "results": {"r²SCAN": {"specific_resistance_fOhm_m2": 0.104, "conductance_per_fOhm_m2": 1.799, "perfect_crystal's_ballistic_conductance_per_fOhm_m2": 2.21, "percent_of_channels_reflected": 18.7, "program's_estimate_of_the_k_sum's_error_in_the_conductance_percent": 0.5}, "PBEsol": {"specific_resistance_fOhm_m2": 0.108, "conductance_per_fOhm_m2": 1.778, "perfect_crystal's_ballistic_conductance_per_fOhm_m2": 2.2, "percent_of_channels_reflected": 19.1, "program's_estimate_of_the_k_sum's_error_in_the_conductance_percent": 0.4}, "LAK": {"specific_resistance_fOhm_m2": 0.0978, "conductance_per_fOhm_m2": 1.833, "perfect_crystal's_ballistic_conductance_per_fOhm_m2": 2.23, "percent_of_channels_reflected": 17.9, "program's_estimate_of_the_k_sum's_error_in_the_conductance_percent": 0.5}}, "clean_boundary's_specific_resistance_fOhm_m2": {"r²SCAN": 0.0737, "PBEsol": 0.0779, "LAK": 0.0672}, "added_resistance_fOhm_m2": {"r²SCAN": 0.0301, "PBEsol": 0.0296, "LAK": 0.0306}, "added_as_percent_of_the_clean": {"r²SCAN": 41, "PBEsol": 38, "LAK": 45}, "agreement": "All 3 methods with a value have it raise the resistance, by 38% to 45%.", "in_r²SCAN": {"guest's_neighbours_within_1.25_times_its_shortest_bonds_A": {"Rh": [2.67, 2.67, 2.67, 2.67, 2.67, 2.67, 2.68, 2.68, 2.68, 2.68, 2.69, 2.69]}, "widening_over_the_clean_boundary_A": -0.01, "grains'_slide_from_the_start_A": 0.0, "largest_change_in_a_distance_under_3.5_A_from_the_start_A": 0.06, "guest's_Bader_charge_e": 0.22}, "notes_on_the_results": {"doubts": ["In r²SCAN and PBEsol and LAK this cell or the clean one lacks the second, refined self-consistent run, so their difference is less sure."]}}, {"guests_per_nm2": 5.33, "guests'_spacing_along_their_rows_and_between_those_A": [4.7, 4.0], "doubts": ["Some of these results are doubtful; see the notes after them."], "results": {"r²SCAN": {"specific_resistance_fOhm_m2": 0.128, "conductance_per_fOhm_m2": 1.727, "perfect_crystal's_ballistic_conductance_per_fOhm_m2": 2.22, "percent_of_channels_reflected": 22.1, "program's_estimate_of_the_k_sum's_error_in_the_conductance_percent": 0.7}, "PBEsol": {"specific_resistance_fOhm_m2": 0.131, "conductance_per_fOhm_m2": 1.706, "perfect_crystal's_ballistic_conductance_per_fOhm_m2": 2.2, "percent_of_channels_reflected": 22.4, "program's_estimate_of_the_k_sum's_error_in_the_conductance_percent": 0.6}, "LAK": {"specific_resistance_fOhm_m2": 0.123, "conductance_per_fOhm_m2": 1.752, "perfect_crystal's_ballistic_conductance_per_fOhm_m2": 2.23, "percent_of_channels_reflected": 21.6, "program's_estimate_of_the_k_sum's_error_in_the_conductance_percent": 0.5}}, "clean_boundary's_specific_resistance_fOhm_m2": {"r²SCAN": 0.0737, "PBEsol": 0.0779, "LAK": 0.0672}, "added_resistance_fOhm_m2": {"r²SCAN": 0.0541, "PBEsol": 0.0536, "LAK": 0.0561}, "added_as_percent_of_the_clean": {"r²SCAN": 73, "PBEsol": 69, "LAK": 83}, "agreement": "All 3 methods with a value have it raise the resistance, by 69% to 83%.", "in_r²SCAN": {"guest's_neighbours_within_1.25_times_its_shortest_bonds_A": {"Rh": [2.66, 2.66, 2.67, 2.67, 2.67, 2.67, 2.69, 2.69, 2.69, 2.69, 2.69, 2.69]}, "widening_over_the_clean_boundary_A": -0.01, "grains'_slide_from_the_start_A": 0.0, "largest_change_in_a_distance_under_3.5_A_from_the_start_A": 0.04, "guest's_Bader_charge_e": 0.23}, "notes_on_the_results": {"doubts": ["In r²SCAN and PBEsol and LAK this cell or the clean one lacks the second, refined self-consistent run, so their difference is less sure."]}}], "the_boundary": {"about": "In r²SCAN, for the clean boundary in the periodic bicrystal. A bond joins atoms within 3.24 Å. An atom is disturbed if its neighbours lie, as a root mean square, over a tenth of the shortest bond from their places in either grain. So small an energy is sensitive to the k-points. ", "lattice_constants_A": [3.801, 3.801, 3.801], "energy_J_m2": 0.133, "excess_volume_A3_per_A2": 0.0, "repeat's_area_A2": 6.3, "the_boundary's_plane_is": "a mirror", "disturbed_atoms_per_nm2": 16.0, "net_bonds_missing_per_nm2": 0.0, "shortest_distances_A": {"bicrystal": {"Rh–Rh": 2.68}, "bulk": {"Rh–Rh": 2.69}}}, "structure_at_5.33_guests_per_nm2": {"guest's_place_among_the_atoms_between_counted_from_0": 14, "repeat_in_the_plane_A": [[4.0312, 2.3274, 0.0], [-4.0312, 2.3274, 0.0]], "lower_crystal": {"fills_the_heights_below_A": 3.29, "vectors_A": [[1.3437, -2.3274, 0.0], [2.6874, 0.0, 0.0], [1.3437, -0.7758, 2.1943]], "atoms_A": [["Rh", 0.673, 3.497, 6.581]]}, "atoms_between_A": [["Rh", 3.361, 1.945, 4.391], ["Rh", -2.015, 1.945, 4.391], ["Rh", 0.673, 1.946, 4.391], ["Rh", 0.673, 3.496, 6.579], ["Rh", 2.016, 1.169, 6.588], ["Rh", -0.671, 1.169, 6.588], ["Rh", -0.668, 2.722, 8.778], ["Rh", 0.673, 0.39, 8.778], ["Rh", 2.014, 2.722, 8.778], ["Rh", -2.028, 1.937, 10.979], ["Rh", -0.658, 4.264, 10.978], ["Rh", 0.672, 1.96, 10.979], ["Rh", 2.016, 1.169, 13.156], ["Rh", -0.671, 1.169, 13.156], ["Ru", 0.672, 3.496, 13.156], ["Rh", -2.028, 1.937, 15.334], ["Rh", -0.659, 4.265, 15.333], ["Rh", 0.672, 1.96, 15.334], ["Rh", -0.669, 2.722, 17.534], ["Rh", 0.672, 0.39, 17.534], ["Rh", 2.013, 2.722, 17.534], ["Rh", 2.016, 1.169, 19.724], ["Rh", -0.672, 1.169, 19.724], ["Rh", 0.672, 3.497, 19.733], ["Rh", 3.36, 1.945, 21.921], ["Rh", 0.672, 1.946, 21.921], ["Rh", -2.016, 1.945, 21.921]], "upper_crystal": {"fills_the_heights_above_A": 23.022, "vectors_A": [[-1.3437, 2.3274, 0.0], [-2.6874, 0.0, 0.0], [-1.3437, 0.7758, 2.1943]], "atoms_A": [["Rh", 0.672, 3.497, 19.731]]}}, "notes_on_the_results": {"doubts": ["In r²SCAN the guest hardly binds to this boundary, if at all, so it wouldn't gather there. Its site lies 0.0 Å from the plane."]}, "run_times": ["r²SCAN relaxation between two leads, in our DFT code, 2 runs (15 to 45 atoms): 10 to 112 s each on 16 vCPUs (AMD EPYC, AMD EPYC 9755).", "r²SCAN relaxation of a bicrystal and its third vector, in our DFT code (144 atoms): 15 s on one H100.", "r²SCAN relaxation of a bicrystal and its third vector, in our DFT code (144 atoms): 47 s on 32 vCPUs (AMD EPYC 9755).", "r²SCAN relaxation between two leads, in our DFT code, 2 runs (75 to 180 atoms): 233 to 534 s each on 32 vCPUs (Intel Xeon).", "r²SCAN transmission in our DFT code, in which at least one calculation stopped for want of memory (276 atoms): 1,111 s on 32 vCPUs (AMD EPYC 9755).", "r²SCAN transmission in our DFT code (276 atoms): 738 s on one H100.", "PBEsol transmission in our DFT code, 2 runs (115 to 276 atoms): 3,019 to 16,740 s each on 32 vCPUs (AMD EPYC 9755, Intel Xeon).", "LAK transmission in our DFT code, in which at least one calculation stopped for want of memory: 579 s on 32 vCPUs (Intel Xeon).", "LAK transmission in our DFT code (276 atoms): 739 s on one H100.", "r²SCAN transmission in our DFT code, 2 runs (23 to 69 atoms): 173 to 2,019 s each on 16 vCPUs (AMD EPYC 9755).", "PBEsol transmission in our DFT code, 2 runs (23 to 69 atoms): 87 to 1,737 s each on 16 vCPUs (AMD EPYC, Intel Xeon 6975P-C).", "LAK transmission in our DFT code, 2 runs (23 to 69 atoms): 253 to 1,964 s each on 16 vCPUs (AMD EPYC 9755, Intel Xeon 6975P-C).", "r²SCAN relaxation of a bicrystal and its third vector, in our DFT code, 4 runs (36 to 60 atoms): 12 to 152 s each on 16 vCPUs (Intel Xeon, Intel Xeon 6975P-C).", "r²SCAN transmission in our DFT code (115 atoms): 3,054 s on 32 vCPUs (AMD EPYC 9755).", "LAK transmission in our DFT code (115 atoms): 5,732 s on 32 vCPUs (Intel Xeon)."]}